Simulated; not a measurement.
{"formula": "Ba3Sb2Se7", "space_group": "C2/c", "property": "electric field gradients and quadrupole couplings", "method": {"name": "r²SCAN+rVV10", "program": "dft", "known_error": "In our tests on 74 crystals, 83 quadrupole couplings of various elements lay typically 10% from the measured ones, and within 25% four times in five, though small ones can be far off."}, "notes": ["The gradients are for atoms at rest. Vzz is the tensor's principal value of largest size. A coupling is the size of eQVzz/h, for the isotope's tabulated quadrupole moment Q (Stone, IAEA, INDC(NDS)-0833, 2021). A site's number counts its element's sites in the structure's order.", "Spin–orbit coupling is left out, which can move the gradients at and beside Sb. In our tests it moved some heavy elements' by next to nothing, and Bi's in Bi₂Se₃ by over half.", "The remaining notes are on the crystal's structure and ground state.", "The gap in r²SCAN+rVV10 is typically 20 to 30% too narrow, by our tests."], "caution": "Some of these results are doubtful; see the notes after them.", "values": {"sites": {"Ba1": {"Vzz_1e21_V_per_m2": 4.48, "asymmetry": 0.9, "isotope": "137Ba", "quadrupole_coupling_size_MHz": 25.6, "highest_NQR_line_MHz": 14.4}, "Ba2": {"Vzz_1e21_V_per_m2": 5.94, "asymmetry": 0.2, "isotope": "137Ba", "quadrupole_coupling_size_MHz": 33.9, "highest_NQR_line_MHz": 17.1}, "Ba3": {"Vzz_1e21_V_per_m2": 3.81, "asymmetry": 0.51, "isotope": "137Ba", "quadrupole_coupling_size_MHz": 21.7, "highest_NQR_line_MHz": 11.3}, "Sb1": {"Vzz_1e21_V_per_m2": -23.8, "asymmetry": 0.15, "Vzz_axis": "at 37° to its shortest bond (to Se)", "isotope": "121Sb", "quadrupole_coupling_size_MHz": 312, "highest_NQR_line_MHz": 93.2}, "Sb2": {"Vzz_1e21_V_per_m2": -23.8, "asymmetry": 0.65, "Vzz_axis": "at 50° to its shortest bond (to Se)", "isotope": "121Sb", "quadrupole_coupling_size_MHz": 313, "highest_NQR_line_MHz": 87.6}, "Se1": {"Vzz_1e21_V_per_m2": 61.8, "asymmetry": 0.03}, "Se2": {"Vzz_1e21_V_per_m2": 34.8, "asymmetry": 0.29}, "Se3": {"Vzz_1e21_V_per_m2": 25.0, "asymmetry": 0.12}, "Se4": {"Vzz_1e21_V_per_m2": 23.3, "asymmetry": 0.25}, "Se5": {"Vzz_1e21_V_per_m2": 46.4, "asymmetry": 0.87}, "Se6": {"Vzz_1e21_V_per_m2": 35.2, "asymmetry": 0.03}, "Se7": {"Vzz_1e21_V_per_m2": 35.0, "asymmetry": 0.04}}}, "structure": {"cell": {"a": 18.955, "b": 12.715, "c": 13.597, "beta": 109.9}, "sites": [["Ba", "8f", 0.099, 0.0055, 0.1721], ["Ba", "8f", 0.1038, 0.4969, 0.174], ["Ba", "8f", 0.1323, 0.2523, 0.4442], ["Sb", "8f", 0.0848, 0.2723, 0.9037], ["Sb", "8f", 0.2341, 0.0281, 0.9916], ["Se", "8f", 0.051, 0.253, 0.1823], ["Se", "8f", 0.0547, 0.2501, 0.632], ["Se", "8f", 0.0812, 0.4801, 0.9109], ["Se", "8f", 0.0852, 0.012, 0.9137], ["Se", "8f", 0.15, 0.2511, 0.1123], ["Se", "8f", 0.2466, 0.1045, 0.6389], ["Se", "8f", 0.2491, 0.1064, 0.3593]], "relaxed_in": "r²SCAN+rVV10", "starting_structure": "a calculated one from the Materials Project"}, "ground_state": {"method": "r²SCAN+rVV10", "program": "dft", "energy_above_hull_meV_per_atom": 0, "magnetic_order": "none"}, "notes_on_the_results": {"notes": ["By Löwdin's projections, Sb1's p orbital along the axis of Vzz holds 1.01 electrons, and the two across it 0.78 each on average; Sb2's p orbital along the axis of Vzz holds 1.05 electrons, and the two across it 0.79 each on average. These counts move charge from anions to cations, so they compare only between sites with like neighbours, and to about 0.03 electron. In our tests such counts followed large changes of a gradient, but not always those of about 10%.", "Where the asymmetry is near 1, Vzz's sign and axis say little."]}, "run_times": {"this_property": ["r²SCAN+rVV10 single point with electric field gradients (48 atoms, 30 k-points): 77 s on 16 vCPUs (AMD EPYC).", "r²SCAN+rVV10 single point (48 atoms, 30 k-points): 2.1 min on 16 vCPUs (AMD EPYC).", "Together these used 54 vCPU-minutes."]}}